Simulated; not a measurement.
{"formula": "Hf2VZn", "space_group": "P4/mmm", "property": "Bader charges", "method": {"name": "r²SCAN, with Bader's analysis of the density", "program": "our DFT code", "known_error": "In our tests on over 100 crystals, our DFT code's and VASP's mean charges of an element differed by 0.01 e in the median, and by about 0.3 e at most, in perchlorates, where our DFT code's match a calculation with all the electrons."}, "notes": ["A Bader charge is not an oxidation state: in a salt it's usually smaller, and in an alloy it also counts how the atoms share the space.", "Our own script averages the atoms' charges, and gives any maximum of the density on a bond between two like atoms of a non-metal or metalloid to those atoms.", "Electrons between the atoms, as in an electride, count as an atom's unless the density has a maximum there.", "The values leave out spin–orbit coupling.", "The remaining notes are on the crystal's structure and ground state.", "r²SCAN can give a metal moments that are too large, or that the real one lacks, and can choose the wrong order."], "values": {"mean_charges_e": {"Hf": 0.82, "V": -0.51, "Zn": -1.14}, "mean_basin_volumes_Å3": {"Hf": 17.7, "V": 18.2, "Zn": 19.5}}, "structure": {"cell": {"a": 3.309, "c": 6.686}, "sites": [["Hf", "2g", 0, 0, 0.2519], ["V", "1c", 0.5, 0.5, 0], ["Zn", "1d", 0.5, 0.5, 0.5]], "relaxed_in": "r²SCAN", "starting_structure": "a calculated one from the Alexandria database"}, "ground_state": {"method": "r²SCAN", "program": "our DFT code", "energy_above_hull_meV_per_atom": 0, "magnetic_order": "antiferromagnetic"}, "run_times": {"this_property": ["Our DFT code, r²SCAN single point with Bader charges (8 atoms, 1,568 k-points, spin-polarised): 32 s on 16 vCPUs (AMD EPYC)."]}}